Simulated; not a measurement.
{"formula": "Ti9ZnIn2", "space_group": "P4/mmm", "property": "electric field gradients and quadrupole couplings", "method": {"name": "r²SCAN", "program": "dft", "known_error": "In our tests on 74 crystals, none a known magnet or with a U, 83 quadrupole couplings lay typically 10% from the measured ones, but small ones can be far off, and in four salts with nearly degenerate d orbitals Fe's Mössbauer splittings were mostly 1.6 to 3 times too large."}, "notes": ["The gradients are for atoms at rest. Vzz is the tensor's principal value of largest size. A coupling is the size of eQVzz/h, for the isotope's tabulated quadrupole moment Q (Stone, IAEA, INDC(NDS)-0833, 2021). A site's number counts its element's sites in the structure's order.", "Spin–orbit coupling is left out, which can move the gradients at and beside In. In our tests it moved some heavy elements' by next to nothing, and Bi's in Bi₂Se₃ by over half.", "The gradients are those of the magnetic state, whose order, uneven filling of the orbitals or slight distortion can give a site a gradient or an asymmetry that the structure's symmetry forbids. Where it makes a site's atoms differ, the largest is given. An NQR line leaves out the hyperfine field of that order, which would split it.", "The remaining notes are on the crystal's structure and ground state.", "r²SCAN can give a metal moments that are too large, or that the real one lacks, and can choose the wrong order."], "caution": "Some of these results are doubtful; see the notes after them.", "structure": {"cell": {"a": 4.17, "c": 12.421}, "sites": [["Ti", "1a", 0, 0, 0], ["Ti", "2e", 0, 0.5, 0.5], ["Ti", "2g", 0, 0, 0.3269], ["Ti", "4i", 0, 0.5, 0.1563], ["Zn", "1c", 0.5, 0.5, 0], ["In", "2h", 0.5, 0.5, 0.3287]], "relaxed_in": "r²SCAN", "starting_structure": "a calculated one from the Alexandria database"}, "values": {"sites": {"Ti1": {"Vzz_1e21_V_per_m2": -0.68, "asymmetry": 0.0, "isotope": "49Ti", "quadrupole_coupling_size_MHz": 4.03, "highest_NQR_line_MHz": 0.864}, "Ti2": {"Vzz_1e21_V_per_m2": -1.33, "asymmetry": 0.3, "isotope": "49Ti", "quadrupole_coupling_size_MHz": 7.97, "highest_NQR_line_MHz": 1.69}, "Ti3": {"Vzz_1e21_V_per_m2": -1.39, "asymmetry": 0.0, "isotope": "49Ti", "quadrupole_coupling_size_MHz": 8.31, "highest_NQR_line_MHz": 1.78}, "Ti4": {"Vzz_1e21_V_per_m2": -0.92, "asymmetry": 0.01, "isotope": "49Ti", "quadrupole_coupling_size_MHz": 5.5, "highest_NQR_line_MHz": 1.18}, "Zn": {"Vzz_1e21_V_per_m2": -0.35, "asymmetry": 0.0, "isotope": "67Zn", "quadrupole_coupling_size_MHz": 1.04, "highest_NQR_line_MHz": 0.312}, "In": {"Vzz_1e21_V_per_m2": 0.07, "asymmetry": 0.0, "Vzz_axis": "along c", "isotope": "115In", "quadrupole_coupling_size_MHz": 1.3, "highest_NQR_line_MHz": 0.217}}}, "ground_state": {"method": "r²SCAN", "program": "dft", "energy_above_hull_meV_per_atom": 18, "magnetic_order": "ferromagnetic"}, "notes_on_the_results": {"notes": ["At Ti1, Ti2, Ti3, Ti4 and Zn, a coarser mesh of k-points may change the gradient by up to a quarter, or by 0.04 × 10²¹ V/m² where it is small."]}, "run_times": {"this_property": ["r²SCAN single point with electric field gradients, 6 runs (12 atoms, spin-polarised): from 28 s (392 k-points) to 9.9 min (864 k-points) on 16 vCPUs (AMD EPYC), summing to 30 min.", "r²SCAN single point (12 atoms, 392 k-points, spin-polarised): 4.6 min on 16 vCPUs (AMD EPYC).", "Together these used 9.2 vCPU-hours."]}}